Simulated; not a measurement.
{"formula": "SrPtAs", "space_group": "P-6m2", "property": "electric field gradients and quadrupole couplings", "method": {"name": "r²SCAN", "program": "dft", "known_error": "In our tests on 74 crystals, 83 quadrupole couplings of various elements lay typically 10% from the measured ones, and within 25% four times in five, though small ones can be far off."}, "notes": ["The gradients are for atoms at rest. Vzz is the tensor's principal value of largest size. A coupling is the size of eQVzz/h, for the isotope's tabulated quadrupole moment Q (Stone, IAEA, INDC(NDS)-0833, 2021).", "Spin–orbit coupling is left out, which can move the gradients at and beside Pt. In our tests it moved some heavy elements' by next to nothing, and Bi's in Bi₂Se₃ by over half."], "caution": "Some of these results are doubtful; see the notes after them.", "values": {"sites": {"Sr": {"Vzz_1e21_V_per_m2": -2.59, "asymmetry": 0.0, "isotope": "87Sr", "quadrupole_coupling_size_MHz": 19.1, "highest_NQR_line_MHz": 3.18}, "Pt": {"Vzz_1e21_V_per_m2": null}, "As": {"Vzz_1e21_V_per_m2": -8.19, "asymmetry": 0.0, "Vzz_axis": "along c", "isotope": "75As", "quadrupole_coupling_size_MHz": 61.6, "highest_NQR_line_MHz": 30.8}}}, "structure": {"cell": {"a": 4.269, "c": 4.493}, "sites": [["Sr", "1a", 0, 0, 0], ["Pt", "1d", "1/3", "2/3", 0.5], ["As", "1f", "2/3", "1/3", 0.5]], "relaxed_in": "r²SCAN", "starting_structure": "a calculated one from the Alexandria database"}, "ground_state": {"method": "r²SCAN", "program": "dft", "energy_above_hull_meV_per_atom": 7, "magnetic_order": "none"}, "notes_on_the_results": {"notes": ["In 10²¹ V/m², Vzz comes out as +24.4 (asymmetry 0.00) at Pt. That isn't given as a value, since it's what is left of large parts that cancel, on which our codes have disagreed.", "By Löwdin's projections, As's p orbital along the axis of Vzz holds 1.38 electrons, and the two across it 1.19 each on average. These counts move charge from anions to cations, so they compare only between sites with like neighbours, and to about 0.03 electron. In our tests an imbalance of under 0.2 electron followed the gradient poorly.", "At Sr, a coarser mesh of k-points may change the gradient by up to a quarter, or by 0.04 × 10²¹ V/m² where it is small.", "The remaining notes are on the crystal's structure and ground state.", "The crystal lies 7 meV per atom above another structure of this formula, one from Alexandria in space group I4_1md."]}, "run_times": {"this_property": ["r²SCAN single point with electric field gradients (3 atoms, 16,900 k-points): 29 s on 16 vCPUs (Intel Xeon).", "r²SCAN single point with electric field gradients (3 atoms, 6,498 k-points): 38 s on 4 vCPUs (Intel Xeon).", "r²SCAN single point (3 atoms, 3,840 k-points): 23 s on 4 vCPUs (Intel Xeon).", "Together these used 12 vCPU-minutes."]}}